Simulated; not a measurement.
{"formula": "Ti5ZnGa3", "space_group": "P6_3/mcm", "property": "magnetic ordering temperature, exchange couplings and magnons", "method": {"name": "r²SCAN linear response, with a classical Monte Carlo", "program": "The DFT code and UppASD 6.0.2"}, "notes": ["The spins are turned slightly, with all the electrons free to relax, and the energy is mapped on E = −Σ J e·e over pairs of unit vectors, so a positive J favours parallel spins.", "The model leaves out anisotropy, which can hold a collinear order against a small gain.", "The Curie–Weiss temperature is much rougher than an ordering temperature, and can have the wrong sign where couplings compete.", "A coupling's neighbours are the number of such pairs that an atom of its first site has, on average.", "An element's sites are numbered as they come in the structure.", "The remaining notes are on the crystal's structure and ground state.", "r²SCAN can give a metal moments that are too large, or that the real one lacks, and can choose the wrong order."], "caution": "Some of these results are doubtful; see the notes after them.", "structure": {"cell": {"a": 7.795, "c": 5.397}, "sites": [["Ti", "4d", "1/3", "2/3", 0], ["Ti", "6g", 0.2986, 0, 0.25], ["Zn", "2b", 0, 0, 0], ["Ga", "6g", 0.6337, 0, 0.25]], "relaxed_in": "r²SCAN", "starting_structure": "a calculated one from the Alexandria database"}, "values": {"neel_temperature_K": null, "mean_field_temperature_K": null, "curie_weiss_temperature_K": 99, "model_keeps_the_order": false, "magnon_bandwidth_meV": null, "mean_spins_with_what_they_induce_μB": {"Ti1": 0.69}, "chief_couplings": [{"pair": "Ti1–Ti1", "distance_Å": 2.7, "neighbours": 2, "spins": "parallel", "J_meV": 12.8}, {"pair": "Ti1–Ti1", "distance_Å": 4.5, "neighbours": 3, "spins": "opposed", "J_meV": -4.9}, {"pair": "Ti1–Ti1", "distance_Å": 5.4, "neighbours": 2, "spins": "parallel", "J_meV": 4.1}, {"pair": "Ti1–Ti1", "distance_Å": 7.03, "neighbours": 6, "spins": "opposed", "J_meV": 0.46}, {"pair": "Ti1–Ti1", "distance_Å": 9.48, "neighbours": 12, "spins": "parallel", "J_meV": 0.5}, {"pair": "Ti1–Ti1", "distance_Å": 10.79, "neighbours": 2, "spins": "parallel", "J_meV": -1.2}, {"pair": "Ti1–Ti1", "distance_Å": 11.24, "neighbours": 12, "spins": "parallel", "J_meV": -0.36}]}, "ground_state": {"method": "r²SCAN", "program": "dft", "energy_above_hull_meV_per_atom": 15, "magnetic_order": "antiferromagnetic"}, "notes_on_the_results": {"notes": ["In this calculation it is a metal.", "All of one atom's couplings add up to: Ti1 +42.7 meV. In such a sum each counts as positive where it favours this order. The model fades them out between 12 and 24 Å, and each sum is of the faded ones, though the chief couplings are given whole. In the model, parallel spins lie 8.5 meV per spin above this order, with the structure held.", "Cooled in UppASD, the model ends in a spiral or canted state, 0.26 meV per spin below this order. That gain is 1.2% of the cooled state's energy. In that state the Ti1–Ti1 pairs at 5.40 Å that are parallel in this order have a mean cosine of +0.71, and the Ti1–Ti1 pairs at 11.24 Å that are parallel in this order have a mean cosine of +0.38.", "In a classical Monte Carlo (UppASD) the cooled state orders at 90 K, against 167 K in mean field. Since that state isn't the collinear order that was calculated, neither of its temperatures is given as a value. Couplings from small turns may not hold so far from the calculated order, so they suggest only that turning some spins would lower it. Moments this small change their size as they turn, which the model leaves out, so the temperatures may be wrong by a factor of two or more.", "The response is on a k-mesh of 441 points, with a smearing of 0.1 eV.", "A metal's distant couplings converge slowly. In our test on 142 metals of up to 16 atoms, by the force theorem, a k-mesh 1.5 times as fine, with the couplings faded out by 36 Å, changed the mean-field temperature by a median 1%. It changed those stiffnesses and magnon speeds that we would give as values by a median 3%, and one in ten by over 14%, and it reversed the order's stability against small turns in 9 of the metals."]}, "run_times": {"this_property": ["r²SCAN single point (18 atoms, 80 k-points, spin-polarised, light settings): 30 s on 4 vCPUs (AMD EPYC).", "r²SCAN single point with exchange couplings (18 atoms, 441 k-points, spin-polarised): 14 min on 60 vCPUs (Intel Xeon).", "UppASD, classical Heisenberg Monte Carlo temperature scan with the model's ground state (4 spins and 1,664 couplings per cell, supercells of some thousands of spins): 5.3 min on 2 vCPUs (AMD EPYC).", "Together these used 15 vCPU-hours."]}}